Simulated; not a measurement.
{"formula": "ZnGa2Te4", "space_group": "I-4", "property": "vacancy", "of": {"defect": "Zn vacancy", "charge": 0}, "method": {"name": "r²SCAN+rVV10 supercell, relaxed in a fixed cell", "program": "dft", "known_error": "In 25 pure metals the vacancy's energy was 0.3 eV from the measured one on average and up to 1.1 eV off, and five vacancies other than O's in compounds with a gap were 0.2 to 1.1 eV too low; no alloy or metallic compound was checked, and of magnetic compounds only two oxides, whose O vacancies were 0.3 and 0.9 eV too high."}, "notes": ["It is in a supercell of 63 atoms that repeats every 11.8 Å.", "In the compound the chemical potential of Zn is at most its element's, and wherever it is lower, the vacancy costs less by as much.", "This functional tends to spread holes that may really be localised, with a distortion and a deep level, and no starting structure was made to localise a single one.", "Only the neutral defect was calculated, though in a crystal with a gap a charged one may cost less.", "The values leave out spin–orbit coupling.", "The remaining notes are on the crystal's structure and ground state.", "The gap in r²SCAN+rVV10 is typically 20 to 30% too narrow, by our tests.", "With spin–orbit coupling a gap in r²SCAN+rVV10 is usually too narrow, so it needn't be nearer the real one than the gap without."], "values": {"formation_energy_with_its_atom_put_in_its_element_eV": 2.38, "the_same_with_no_atom_moved_eV": 2.61, "element_as": "hcp Zn (space group P6_3/mmc)", "change_of_net_moment_muB": 0.0}, "structure": {"cell": {"a": 5.971, "c": 11.811}, "sites": [["Zn", "2a", 0, 0, 0], ["Ga", "2b", 0, 0, 0.5], ["Ga", "2c", 0, 0.5, 0.25], ["Te", "8g", 0.2327, 0.2645, 0.6335]], "relaxed_in": "r²SCAN+rVV10", "starting_structure": "a calculated one from the Materials Project"}, "ground_state": {"method": "r²SCAN+rVV10", "program": "dft", "energy_above_hull_meV_per_atom": 0, "magnetic_order": "none"}, "notes_on_the_results": {"notes": ["Relaxing moves the nearest atoms: 4 Te by 0.20 Å inwards.", "The crystal's gap in r²SCAN+rVV10 is 1.38 eV, and the vacancy leaves 2.0 holes in the valence band or near it.", "A learned potential (PET-OMat) gave DFT its first guess, and found no other low minimum by pushing the atoms around this vacancy. Two further starting structures for DFT had a new bond between two of the vacancy's anions. Those gave no clearly lower form."]}, "run_times": {"this_property": ["The learned potential PET-OMat, relaxations of a supercell with a vacancy (62 atoms, 1 defect position): 27 s on 16 vCPUs (AMD EPYC).", "r²SCAN+rVV10 relaxation in a fixed cell, 4 runs (4 k-points): from 35 s (62 atoms, 5 steps) to 57 s (62 atoms, 7 steps) on 16 vCPUs (AMD EPYC), summing to 2.8 min.", "r²SCAN+rVV10 single point, 7 runs (62 atoms): from 35 s (3×3×3 k-mesh) to 51 s (4 k-points, spin-polarised) on 16 vCPUs (AMD EPYC), summing to 5.2 min.", "r²SCAN+rVV10 single point, 3 runs: from 6 s (7 atoms, 36 k-points) to 2.1 min (62 atoms, 4 k-points) on 4 vCPUs, summing to 2.5 min.", "Together these used 2.4 vCPU-hours.", "Its runs, timed or not, include those on the perfect crystal, but not any shared ones behind its element's energy."]}}